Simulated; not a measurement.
{"formula": "La10OSe14", "space_group": "I4_1/acd", "property": "relaxed structure and ground state", "method": {"name": "BLYP", "program": "dft", "in_general": "The crystal is relaxed with density functional theory in a plane-wave PAW code, using BLYP, a GGA functional, with spin. DFT starts from a learned potential's guess (PET-MAD or PET-OMat) where that lies near the starting structure, and from the starting structure too where the guess goes far. A few collinear magnetic orders are tried wherever a moment survives, and the relaxation keeps the starting symmetry unless such an order lowers it. All this is at 0 K, for perfectly ordered crystals, without zero-point energy, spin–orbit coupling, a Hubbard U or long-range dispersion forces."}, "values": {"volume_Å3_per_atom": 28.91, "density_g_per_cm3": 5.77, "formation_energy_eV_per_atom": -2.181, "band_gap_eV": 1.65, "least_direct_gap_eV": 1.66, "magnetic_order": "none"}, "structure": {"origin_choice": 2, "cell": {"a": 16.328, "c": 21.686}, "sites": [["La", "16f", 0.1361, 0.3861, 0.125], ["La", "32g", 0.0067, 0.3785, 0.3093], ["La", "32g", 0.1261, 0.0286, 0.0469], ["O", "8a", 0, 0.25, 0.375], ["Se", "16e", 0.3479, 0, 0.25], ["Se", "32g", 0.0255, 0.1176, 0.5041], ["Se", "32g", 0.0376, 0.0698, 0.1724], ["Se", "32g", 0.1529, 0.0746, 0.9056]], "relaxed_in": "BLYP", "starting_structure": "a measured one from the Crystallography Open Database", "before_relaxation": {"space_group": "I4_1/acd", "origin_choice": 2, "cell": {"a": 15.92, "c": 21.065}, "sites": [["La", "16f", 0.1333, 0.3833, 0.125], ["La", "32g", 0.0043, 0.3796, 0.3096], ["La", "32g", 0.13, 0.0269, 0.0472], ["O", "8a", 0, 0.25, 0.375], ["Se", "16e", 0.3552, 0, 0.25], ["Se", "32g", 0.0219, 0.1187, 0.5012], ["Se", "32g", 0.0391, 0.071, 0.1717], ["Se", "32g", 0.1578, 0.0705, 0.9073]]}}, "measured": ["The calculation began from the structure of COD 1508488 (Weber et al., Crystals, 2012, doi:10.3390/cryst2031136)."], "notes_on_the_results": {"notes": ["Relaxed La₁₀OSe₁₄: space group I4_1/acd, 100 atoms in the primitive cell, 28.91 Å³ per atom, 5.77 g/cm³", "Neighbours: La1 has 8 Se at 3.10 to 3.30 Å. La2 has 1 O at 2.54 Å and 7 Se at 2.99 to 3.66 Å [1 more Se at 4.26 Å]. La3 has 8 Se (7 at 3.02 to 3.23 and 1 at 3.83 Å). O has 4 La at 2.54 Å. Se1 has 6 La (2 at 3.06, 2 at 3.30 and 2 at 3.35 Å). Se2 has 5 La (4 at 2.99 to 3.18 and 1 at 3.66 Å). Se3 has 5 La at 3.10 to 3.23 Å. Se4 has 6 La (5 at 3.10 to 3.26 and 1 at 3.83 Å).", "Formation energy: −2.181 eV per atom, from double hcp La (space group P6_3/mmc), O₂ molecules and trigonal Se (space group P3_121).", "Magnetism: no moments survive from a start with parallel spins.", "Band gap (BLYP): 1.65 eV, indirect, from Γ to a point near k = (0, 0, 0.33). At their nearest, the two edges' k-points lie 0.10 Å⁻¹ apart. The least direct gap is 1.66 eV, at Γ. Here k is in the reciprocal axes of the conventional cell."]}, "run_times": {"this_calculation": ["The learned potential PET-MAD, first guess at the structure, which DFT may not use (100 atoms): 20 s on 4 vCPUs (AMD EPYC).", "BLYP single point, 2 runs (100 atoms): 52 s (16 k-points) and 77 s (4 k-points, spin-polarised) on 16 vCPUs.", "BLYP relaxation (100 atoms, 4 k-points, 6 steps): 72 s on 16 vCPUs (AMD EPYC).", "BLYP single point with band energies, 2 runs (100 atoms, 4 k-points): 89 s (bands at 9 k-points) and 2.6 min (bands at 25 k-points) on 16 vCPUs (AMD EPYC).", "Together these used 2.0 vCPU-hours."]}}